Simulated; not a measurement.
{"material": "amorphous Ti₄₂Al₂₉Hf₂₉ oxide", "nominal_atomic_percent": {"Al": 10.16, "Hf": 10.16, "O": 64.97, "Ti": 14.71}, "how_its_cells_were_made": "The learned potential PET-MAD-S 1.6 cooled 6 melts of about 98 atoms (starting temperature 3700 to 4400 K) at 82 to 96 K/ps, with its pressure corrected to DFT's, to 45% of their starting temperature, and then to 300 K in a few ps. VASP, in r²SCAN+rVV10 without spin, then relaxed each glass's atoms and volume at 0 K. Springs kept the hot anions from pairing. So fast a quench leaves more disorder than a real glass has, and the composition may really crystallise or unmix.", "cell": "Number 1 of 6. One cell's values scatter about the glass's.", "atoms_in_the_cell": {"Al": 10, "Hf": 10, "O": 65, "Ti": 15}, "structure": {"method": "A learned potential's quench, last relaxed in r²SCAN+rVV10 by our DFT code.", "cubic_cell_side_angstrom": 10.43, "positions_angstrom": {"Al": [[1.95, 0.01, 7.97], [4.2, 9.14, 6.84], [8.3, 2.41, 1.59], [4.12, 1.39, 9.03], [0.09, 2.24, 6.58], [5.72, 2.51, 0.94], [2.11, 6.19, 10.02], [5.04, 5.02, 10.03], [5.1, 3.74, 6.75], [7.88, 7.99, 1.14]], "Hf": [[0.53, 1.62, 9.91], [2.29, 9.18, 0.21], [2.04, 4.51, 4.83], [9.62, 4.8, 8.36], [6.98, 9.74, 9.18], [0.22, 7.28, 2.9], [7.94, 5.3, 2.59], [1.53, 7.96, 5.76], [8.69, 8.08, 5.85], [4.77, 4.32, 3.07]], "O": [[8.7, 8.98, 10.3], [10.35, 8.25, 7.12], [4.11, 1.91, 0.32], [3.4, 10.09, 9.22], [1.08, 0.69, 6.57], [9.05, 1.47, 5.94], [8.77, 6.6, 4.19], [2.14, 7.42, 3.65], [8.42, 4.0, 4.31], [6.06, 6.22, 9.23], [1.07, 5.13, 8.94], [5.46, 8.56, 7.94], [0.86, 5.96, 5.79], [5.23, 10.11, 3.76], [1.18, 7.72, 9.67], [9.24, 6.54, 9.28], [5.39, 5.53, 6.69], [2.6, 4.32, 6.75], [9.63, 1.28, 0.91], [0.5, 8.93, 1.73], [6.76, 6.66, 1.56], [8.31, 0.85, 8.7], [2.5, 8.9, 7.27], [7.92, 8.39, 7.89], [4.56, 3.14, 5.13], [4.0, 7.93, 5.53], [2.34, 1.71, 8.7], [4.23, 2.95, 8.05], [2.32, 9.62, 4.74], [8.62, 6.05, 6.75], [6.66, 7.48, 5.73], [7.11, 1.54, 0.49], [6.87, 3.63, 1.99], [0.41, 5.12, 3.57], [0.69, 10.15, 9.24], [3.75, 5.45, 4.42], [5.93, 3.54, 9.92], [3.61, 9.11, 1.81], [1.31, 5.91, 1.23], [6.2, 8.76, 0.44], [1.11, 2.73, 5.13], [1.88, 0.67, 0.99], [6.27, 5.37, 3.9], [10.35, 8.43, 4.59], [1.52, 3.07, 0.61], [7.84, 9.71, 5.17], [6.8, 3.08, 7.07], [8.59, 3.52, 9.42], [5.79, 0.88, 8.76], [8.17, 9.17, 2.5], [4.66, 5.35, 1.34], [9.15, 6.73, 1.65], [3.49, 7.36, 0.11], [8.24, 1.21, 2.93], [0.4, 2.87, 8.25], [0.22, 0.61, 3.47], [2.96, 1.3, 3.62], [4.27, 0.41, 6.26], [4.93, 7.48, 3.17], [9.41, 3.87, 1.74], [4.78, 2.38, 2.5], [2.51, 3.74, 2.8], [6.54, 1.57, 4.74], [3.37, 4.97, 9.48], [9.51, 3.8, 6.52]], "Ti": [[2.9, 2.01, 1.75], [0.83, 4.32, 1.85], [9.49, 5.22, 5.27], [2.41, 3.71, 8.37], [5.0, 7.5, 1.27], [1.48, 0.84, 4.66], [3.56, 8.7, 3.57], [9.88, 8.15, 9.0], [7.11, 10.38, 3.74], [6.46, 6.99, 7.68], [9.67, 10.33, 2.14], [5.29, 6.55, 5.0], [7.25, 2.3, 8.96], [7.85, 2.64, 5.54], [4.65, 1.27, 4.71]]}}, "density": {"method": "The volume that VASP's r²SCAN+rVV10 gave after the learned potential's quench.", "known_error": "It was 4% from the measured density (root mean square) in 45 oxide glasses and dense films.", "g_per_cm3": 5.58}, "thermal_conductivity": {"method": "Calculated by the harmonic theory of Allen and Feldman, in r²SCAN+rVV10 without spin, by our plane-wave PAW DFT code. That relaxed the cell's atoms again at its volume, to 0.003 eV/Å, and found its force constants by perturbation theory, at 500 eV and Γ. They were interpolated to 4×4×4 wavevectors, with the long-ranged forces of the Born charges. A mode's diffusivity sums its couplings to the others by the heat flux, and we gave that sum's delta function a Gaussian's standard deviation of 1.3 meV, which is four spacings of the lower half of the modes. The modes have Bose–Einstein statistics, and the structure is frozen at every temperature. Anharmonicity, the long free paths of sound waves, any electrons' heat and a film's interfaces are left out.", "known_error": "It usually reads low, and it failed its check on films. For about 55 bulk oxide glasses at room temperature, it gave a median 0.8 of the measured value, and 0.65 to 1.1 for eight in ten. About a quarter of those were measured as diffusivities, which we multiplied by our own heat capacities. For 19 oxide and nitride films the median was 0.8 too, but that range was 0.5 to 1.6, and it predicted the changes between one laboratory's films no better than assuming none. In–Zn and In–Ga–Zn oxides read 0.45 to 0.75, and no oxide of Hf or Zr could be checked. Other temperatures are nearly unchecked, and the cold values can be much lower still, as Si₃N₄'s was at 100 K.", "at_300_k_w_per_m_k": 0.98, "along_x_y_and_z_at_300_k_w_per_m_k": [1.08, 0.938, 0.919], "by_temperature_w_per_m_k": {"100 K": 0.403, "150 K": 0.609, "200 K": 0.771, "250 K": 0.892, "300 K": 0.98, "400 K": 1.09, "500 K": 1.16, "600 K": 1.2}}, "dielectric_response": {"method": "Perturbation theory in r²SCAN+rVV10 by our DFT code, on a shifted 2×2×2 mesh, with the ions' part from the harmonic modes at Γ. One soft mode can dominate that part in a cell.", "known_error": "These weren't themselves checked against measurements. In 356 oxide cells both constants were a median 2% above those of a method in VASP, whose static constant erred by about 25% against measured oxides. That one was 1.6 to 1.8 times too high for five of nine films with much La or Zr, and only 0.4 to 0.6 of the four highest measured constants, those of Nb₂O₅, SrTa₂O₆, LaLuO₃ and a bismuth borate.", "electronic_dielectric_constant": 4.46, "static_dielectric_constant": 17.3, "mean_born_charges_e": {"Al": 3.19, "Hf": 5.09, "O": -2.36, "Ti": 4.71}}, "run_times": ["r²SCAN+rVV10 relaxation, perturbation theory with a field and Allen–Feldman sums in our DFT code (100 atoms): 493 s on 16 vCPUs (AMD EPYC)."]}